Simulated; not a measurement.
{"formula": "SrTiO3", "space_group": "P4mm", "property": "spin–orbit splittings at the band edges", "method": {"name": "r²SCAN with spin–orbit coupling", "program": "dft", "known_error": "In our tests on 11 semiconductors with no atom heavier than tellurium, r²SCAN's split-off energies were typically 5% under the measured ones (in Carrier and Wei, arXiv:cond-mat/0403409), while its gaps are usually too narrow, and its spin splittings have had only one test against measurement (Sakano et al., arXiv:1205.3005)."}, "notes": ["The bands, and so the gap, were made self-consistent with spin–orbit coupling, with no atom moved.", "The remaining notes are on the crystal's structure and ground state.", "The gap in r²SCAN is typically 20 to 30% too narrow, by our tests."], "structure": {"cell": {"a": 3.904, "c": 3.922}, "sites": [["Sr", "1a", 0, 0, 0], ["Ti", "1b", 0.5, 0.5, 0.4965], ["O", "1b", 0.5, 0.5, 0.0161], ["O", "2c", 0.5, 0, 0.516]], "relaxed_in": "r²SCAN", "starting_structure": "a calculated one from the Open Quantum Materials Database"}, "values": {"r²SCAN_gap_without_the_coupling_eV": 2.28, "r²SCAN_gap_with_the_coupling_eV": 2.27, "valence_top_at": "A", "conduction_bottom_at": "Γ", "valence_spin_splitting_meV": 0, "valence_spin_splitting_coefficient_α_eV_Å": "under 0.05", "conduction_spin_splitting_meV": 0, "conduction_spin_splitting_coefficient_α_eV_Å": "under 0.05"}, "measured": ["The measured band gap is 3.25 eV, at an unstated temperature, for the crystal whose published structure has space group Pm-3m (quoted by Ricca and Aschauer, arXiv:2202.01073, 2022).", "A measured gap includes the effects of vibrations and of spin–orbit coupling, which usually narrow it, and an optical one is lower again by the exciton's binding. Where the gap is indirect, a value that isn't said to be direct or indirect may be the lowest direct gap.", "Measured on SrTiO3 (perovskite): band gap 3.2 eV (approximate value).", "Measured on SrTiO3 (Pm-3m): band gap 3.2 eV (bulk).", "Measured on SrTiO3 (perovskite): band gap 3.2 eV (indirect, approximate)."], "ground_state": {"method": "r²SCAN", "program": "dft", "energy_above_hull_meV_per_atom": 0, "magnetic_order": "none"}, "notes_on_the_results": {"notes": ["Without the coupling, the valence edge at A has three levels within 48 meV. With it, the second pair of levels there lies 43 meV lower than the first, and the third 57 meV lower. The closest fit to one threefold level has a split-off energy of 18 meV. That doesn't count as a value, since unrelated levels can fit so small an energy by chance.", "Without the coupling, the conduction edge at Γ has three levels within 112 meV. With it, the second pair of levels there lies 103 meV higher than the first, and the third 125 meV higher. The closest fit to one threefold level has a split-off energy of 30 meV. That doesn't count as a value, since unrelated levels can fit so small an energy by chance.", "Spins at the valence edge: the band's two branches lie within 1 meV of each other. Near A they have no splitting that is linear in k, or one with a coefficient under 0.05 eV Å.", "Spins at the conduction edge: the band's two branches lie within 1 meV of each other. Near Γ they have no splitting that is linear in k, or one with a coefficient under 0.05 eV Å."]}, "run_times": {"this_property": ["r²SCAN+SOC single point with band energies (5 atoms, 128 k-points, with a search for the band edges over many further k-points): 17 s on 4 vCPUs (AMD EPYC)."]}}